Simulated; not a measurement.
{"material": "amorphous SiO₂/largely crystalline HfO₂ with an oxide layer of 75% Tc and 25% Be", "family": "dipole layers between amorphous silica and largely crystalline hafnia", "design": {"dopant": "Be", "codopant": "Tc", "share": 75}, "added_cations_1e14_per_cm2": {"Be": 1.81, "Tc": 5.44}, "method": "Learned potentials made this structure. NEP89 quenched the two films, and PET-MAD relaxed them, and then, with every mass set to 25 u, melted the middle of the stack at 5000 K, held it at 3200 K for 4.5 ps, cooled it to 1400 K in 9 ps and then to 100 K, and relaxed it. r²SCAN at 500 eV (PAW, Γ point, dipole correction) then relaxed it for up to 12 steps, towards 0.12 eV/Å. Atoms tagged 0 stayed where the potentials put them, and those tagged 2 moved as one body. The undoped stacks' and crystalline oxides' values were calculated beforehand in the DFT code, with the same PAW files. A threshold shift is the vacuum step of a blank, which is the same stack with a layer of HfO₂, less this stack's. In trials with Tc alone, no chain of bonds joined the silica to the hafnia in 8 of 11 cells. The shift of such a cell is that of two separate faces with the oxide between them, and not of a bonded gate stack.", "check_against_measurements": "This method missed its check: for six elements, differences between mean shifts were 0.32 V off, where 0.25 was allowed and predicting no change gives 0.44. That supports a large change's direction, and not its size. The other quantities are unchecked. No measured shift was compared for Be. No measured shift was compared for Tc.", "limits": "There is no silicon channel, gate metal or fixed charge, and the layer was put at the interface by hand. The potentials have no explicit long-range electrostatics. PET-MAD's energies favour large dipoles more than r²SCAN's do, so it probably exaggerates differences between layers. The slab's free faces can set its gap. The melt's height is fixed by an assumed volume for each oxide, which the added thickness mostly repeats.", "note": "This is one small glass. Its step scatters from glass to glass by 0.6 to 1.2 V, depending on the layer, so only the mean of many is a prediction. A state's shares are as the DFT code divides it among the atoms, and another division would give other shares.", "zero_of_the_shifts": "The blank only adds HfO₂ to HfO₂, which should shift nothing, yet its vacuum step lies 0.26 ± 0.05 V from that of the stack with no layer, for an unknown cause. So the zero of these shifts is unsure by about that much, and those from the blank were mostly more negative than the measured ones.", "r2SCAN": {"vacuum_step_hafnia_less_silica_eV": -1.352, "slab_gap_eV": 1.471, "highest_filled_state_shares": {"O": 0.95, "Si": 0.0, "Hf": 0.04, "Be": 0.0, "Tc": 0.0}, "lowest_empty_state_shares": {"O": 0.49, "Si": 0.0, "Hf": 0.02, "Be": 0.0, "Tc": 0.49}, "threshold_shift_V": -0.24, "largest_force_left_eV_per_angstrom": 0.063, "dopants": {"Be": {"effective_coordination_number": 3.36, "oxygen_bond_angstrom": 1.586, "share_of_its_oxygens_on_Si": 0.0, "share_of_its_oxygens_on_Hf": 0.83}, "Tc": {"effective_coordination_number": 3.96, "oxygen_bond_angstrom": 1.725, "share_of_its_oxygens_on_Si": 0.04, "share_of_its_oxygens_on_Hf": 0.54}}, "Si_O_Si_bridges": 47, "oxygens_on_one_Si": 2, "O_O_bonds": 0}, "structure_from_the_learned_potentials": {"cell_angstrom": [10.5, 10.5, 31.0], "elements": "O O O Si O Si O Si O O O Si Si O Si O Si O O Si O O O Si Si O O O Si Si O Si O Si O Si O Si O Si O O Si O Si O O O O Si O O O O O O O O O O Si O Si O Si O O O O O Si O O O O O Hf O Hf Hf Hf Hf O O O O Hf O O Hf O O Hf O O Hf O O Hf O O O Hf O O O O Hf O Hf Hf O O O Hf O Hf O Hf O Hf O O Hf O O O O O O O O O O Hf Hf O Hf O Hf O O Hf O Be O Tc O O Tc O O O O O O O Tc Tc Be O O O O O Tc O O Tc O O O O O O", "tags": "0001011001011100000101101101110001101010100110110100101011000011010100011111211122112121222222122211211121212212221112121112222121121121221221121111111111111111111111111111111", "positions_angstrom": [[5.747, 2.725, 7.533], [1.735, 3.892, 5.564], [0.318, 4.396, 7.711], [6.319, 3.0, 9.004], [6.294, 5.914, 7.393], [4.813, 3.603, 11.438], [1.412, 3.889, 10.081], [0.259, 4.372, 6.083], [9.318, 0.576, 5.303], [6.056, 5.998, 14.121], [5.131, 6.697, 5.297], [9.606, 8.81, 11.04], [0.515, 4.955, 9.236], [0.657, 2.084, 11.899], [8.843, 1.992, 5.963], [10.344, 5.91, 5.68], [7.461, 5.685, 8.495], [9.013, 8.357, 5.942], [1.593, 8.544, 7.667], [6.546, 8.958, 11.028], [6.5, 4.325, 5.342], [5.553, 8.869, 9.754], [10.048, 10.067, 11.989], [5.953, 2.95, 5.944], [1.493, 7.986, 9.171], [6.25, 7.67, 12.01], [3.918, 0.04, 8.529], [9.689, 5.112, 10.194], [8.655, 6.066, 11.01], [4.192, 8.938, 8.904], [9.634, 3.344, 5.473], [9.035, 6.769, 6.144], [1.346, 0.962, 8.335], [1.689, 3.311, 11.567], [5.871, 2.544, 12.103], [6.416, 5.857, 5.764], [0.262, 8.709, 9.91], [2.049, 9.017, 6.184], [6.859, 1.716, 9.829], [10.226, 0.905, 8.366], [7.49, 6.465, 9.901], [4.352, 7.884, 7.636], [3.193, 3.701, 6.292], [1.279, 6.382, 9.176], [6.265, 6.102, 12.541], [0.735, 9.336, 5.327], [2.938, 8.389, 9.808], [5.083, 5.136, 11.919], [9.304, 1.963, 7.532], [6.878, 1.427, 11.452], [8.743, 6.346, 7.717], [9.842, 10.011, 7.639], [7.737, 5.434, 12.18], [4.4, 3.028, 5.379], [8.094, 9.074, 10.5], [3.531, 5.275, 6.773], [5.072, 3.618, 9.835], [5.407, 8.811, 17.918], [7.236, 1.981, 5.628], [2.794, 10.474, 6.291], [9.833, 9.723, 6.039], [7.792, 6.409, 5.189], [9.881, 1.125, 11.496], [8.413, 1.648, 11.987], [3.943, 6.858, 6.4], [9.798, 1.075, 9.887], [7.516, 4.09, 8.812], [9.495, 7.303, 11.656], [2.828, 7.73, 5.586], [3.059, 2.506, 7.414], [2.815, 0.906, 7.644], [6.33, 10.419, 11.743], [2.027, 2.991, 22.251], [3.588, 5.008, 14.746], [4.101, 8.781, 15.193], [0.11, 6.4, 20.828], [0.396, 5.61, 25.381], [9.778, 7.426, 16.808], [0.267, 8.475, 21.38], [0.874, 4.944, 21.944], [2.147, 8.274, 24.276], [7.395, 5.611, 25.381], [3.712, 6.449, 19.468], [2.154, 8.129, 22.119], [7.397, 6.863, 23.797], [2.693, 5.4, 21.409], [9.145, 8.274, 24.279], [3.558, 1.988, 20.251], [7.394, 4.139, 23.993], [5.643, 3.023, 24.283], [0.395, 9.389, 23.993], [9.144, 4.463, 25.808], [7.397, 0.358, 25.387], [7.393, 1.612, 23.805], [1.289, 6.534, 14.683], [0.396, 0.357, 25.387], [5.65, 9.711, 25.808], [2.146, 4.461, 25.81], [0.474, 1.77, 21.6], [5.246, 2.782, 22.11], [7.398, 9.392, 23.989], [5.476, 5.76, 21.486], [9.145, 3.778, 19.874], [8.987, 8.008, 22.19], [5.64, 1.655, 25.759], [7.346, 2.875, 19.594], [2.144, 6.903, 25.748], [2.601, 4.568, 19.276], [5.645, 6.906, 25.75], [3.894, 5.61, 25.379], [5.634, 5.268, 15.875], [3.892, 4.137, 23.99], [9.143, 9.709, 25.811], [9.147, 1.653, 25.759], [4.369, 2.309, 17.826], [0.816, 3.93, 20.183], [10.477, 6.738, 18.671], [2.143, 1.651, 25.761], [7.298, 6.918, 21.597], [5.643, 4.465, 25.805], [3.91, 7.133, 21.515], [2.355, 0.476, 21.954], [4.179, 8.639, 20.011], [2.143, 3.02, 24.285], [0.395, 6.862, 23.795], [3.896, 6.863, 23.795], [2.148, 9.708, 25.806], [8.323, 8.0, 14.473], [9.148, 6.904, 25.753], [10.104, 10.431, 21.433], [3.276, 0.534, 13.805], [0.395, 1.61, 23.803], [9.684, 3.307, 22.038], [4.709, 3.988, 19.235], [9.143, 3.022, 24.284], [6.008, 3.997, 20.713], [3.892, 1.612, 23.803], [5.648, 8.274, 24.276], [7.825, 4.99, 21.021], [3.898, 0.358, 25.386], [3.9, 9.39, 23.992], [5.666, 8.161, 22.151], [6.064, 9.553, 19.797], [0.395, 4.137, 23.993], [9.197, 0.435, 20.215], [1.423, 4.486, 12.714], [4.265, 10.468, 15.051], [7.558, 4.209, 15.97], [1.138, 3.962, 15.483], [1.892, 5.001, 14.418], [5.116, 3.476, 16.455], [5.554, 0.938, 18.874], [2.589, 3.048, 18.041], [7.452, 1.624, 17.259], [3.29, 3.069, 11.716], [7.766, 0.201, 19.761], [2.62, 8.496, 17.658], [8.456, 2.774, 16.445], [8.222, 7.907, 16.145], [7.074, 1.424, 18.975], [9.657, 3.179, 17.587], [5.081, 0.168, 21.499], [4.426, 6.457, 17.052], [9.895, 1.781, 19.882], [9.161, 2.07, 15.097], [3.87, 1.335, 21.776], [9.104, 5.38, 18.732], [7.832, 9.424, 16.744], [4.006, 7.767, 18.202], [0.177, 8.58, 19.453], [1.581, 5.806, 18.155], [5.874, 0.345, 14.703], [3.793, 0.775, 16.585], [6.994, 6.748, 16.624], [7.188, 7.933, 19.926]]}, "structure_after_r2SCAN": {"cell_angstrom": [10.5, 10.5, 31.0], "elements": "O O O Si O Si O Si O O O Si Si O Si O Si O O Si O O O Si Si O O O Si Si O Si O Si O Si O Si O Si O O Si O Si O O O O Si O O O O O O O O O O Si O Si O Si O O O O O Si O O O O O Hf O Hf Hf Hf Hf O O O O Hf O O Hf O O Hf O O Hf O O Hf O O O Hf O O O O Hf O Hf Hf O O O Hf O Hf O Hf O Hf O O Hf O O O O O O O O O O Hf Hf O Hf O Hf O O Hf O Be O Tc O O Tc O O O O O O O Tc Tc Be O O O O O Tc O O Tc O O O O O O", "tags": "0001011001011100000101101101110001101010100110110100101011000011010100011111211122112121222222122211211121212212221112121112222121121121221221121111111111111111111111111111111", "positions_angstrom": [[5.747, 2.725, 7.533], [1.735, 3.892, 5.564], [0.318, 4.396, 7.711], [6.31, 3.013, 9.002], [6.294, 5.914, 7.393], [4.802, 3.644, 11.419], [1.384, 3.893, 10.07], [0.259, 4.372, 6.083], [9.318, 0.576, 5.303], [5.935, 6.174, 14.096], [5.131, 6.697, 5.297], [9.599, 8.836, 11.03], [0.494, 4.969, 9.233], [0.648, 2.105, 11.899], [8.843, 1.992, 5.963], [10.344, 5.91, 5.68], [7.461, 5.685, 8.495], [9.013, 8.357, 5.942], [1.593, 8.544, 7.667], [6.545, 9.006, 11.005], [6.5, 4.325, 5.342], [5.562, 8.908, 9.728], [10.038, 10.088, 11.989], [5.953, 2.95, 5.944], [1.494, 7.992, 9.174], [6.235, 7.718, 11.967], [3.918, 0.04, 8.529], [9.674, 5.136, 10.204], [8.632, 6.092, 11.016], [4.192, 8.942, 8.897], [9.634, 3.344, 5.473], [9.035, 6.769, 6.144], [1.346, 0.962, 8.335], [1.669, 3.336, 11.557], [5.858, 2.581, 12.075], [6.416, 5.857, 5.764], [0.269, 8.724, 9.917], [2.049, 9.017, 6.184], [6.844, 1.726, 9.821], [10.226, 0.905, 8.366], [7.474, 6.472, 9.896], [4.352, 7.884, 7.636], [3.193, 3.701, 6.292], [1.266, 6.391, 9.175], [6.228, 6.168, 12.526], [0.735, 9.336, 5.327], [2.943, 8.385, 9.805], [5.077, 5.171, 11.904], [9.304, 1.963, 7.532], [6.869, 1.461, 11.445], [8.743, 6.346, 7.717], [9.842, 10.011, 7.639], [7.709, 5.495, 12.207], [4.4, 3.028, 5.379], [8.093, 9.113, 10.48], [3.531, 5.275, 6.773], [5.064, 3.648, 9.819], [4.97, 9.323, 18.061], [7.236, 1.981, 5.628], [2.794, 10.474, 6.291], [9.833, 9.723, 6.039], [7.792, 6.409, 5.189], [9.874, 1.144, 11.493], [8.407, 1.676, 11.972], [3.943, 6.858, 6.4], [9.802, 1.078, 9.886], [7.516, 4.09, 8.812], [9.47, 7.336, 11.653], [2.828, 7.73, 5.586], [3.059, 2.506, 7.414], [2.815, 0.906, 7.644], [6.325, 10.453, 11.745], [1.577, 3.468, 22.337], [3.342, 5.492, 14.692], [4.432, 9.391, 15.177], [-0.388, 6.857, 20.906], [-0.089, 6.112, 25.47], [9.376, 7.939, 16.862], [-0.216, 8.947, 21.458], [0.407, 5.428, 22.018], [1.662, 8.776, 24.366], [6.91, 6.112, 25.47], [3.3, 6.904, 19.5], [1.677, 8.615, 22.197], [6.912, 7.365, 23.887], [2.212, 5.897, 21.451], [8.66, 8.776, 24.368], [3.072, 2.504, 20.335], [6.909, 4.641, 24.082], [5.157, 3.525, 24.372], [-0.09, 9.891, 24.083], [8.659, 4.964, 25.898], [6.912, 0.86, 25.476], [6.908, 2.114, 23.895], [0.867, 6.706, 14.428], [-0.09, 0.859, 25.477], [5.165, 10.213, 25.898], [1.66, 4.962, 25.9], [-0.012, 2.252, 21.691], [4.735, 3.305, 22.202], [6.913, 9.893, 24.079], [5.0, 6.27, 21.594], [8.654, 4.277, 19.965], [8.505, 8.5, 22.276], [5.155, 2.157, 25.849], [6.854, 3.357, 19.719], [1.658, 7.405, 25.838], [2.124, 5.008, 19.326], [5.16, 7.408, 25.84], [3.409, 6.112, 25.468], [5.329, 5.711, 15.887], [3.407, 4.639, 24.08], [8.658, 10.211, 25.901], [8.662, 2.155, 25.849], [3.969, 2.79, 17.916], [0.357, 4.38, 20.273], [10.01, 7.208, 18.736], [1.658, 2.152, 25.851], [6.827, 7.406, 21.693], [5.158, 4.967, 25.894], [3.428, 7.627, 21.573], [1.841, 0.961, 22.058], [3.664, 9.112, 20.08], [1.658, 3.522, 24.375], [-0.09, 7.364, 23.885], [3.41, 7.365, 23.885], [1.663, 10.21, 25.896], [8.004, 8.486, 14.478], [8.663, 7.406, 25.842], [9.635, 10.904, 21.518], [3.282, 0.942, 13.728], [-0.09, 2.112, 23.893], [9.216, 3.805, 22.135], [4.238, 4.467, 19.33], [8.658, 3.524, 24.374], [5.526, 4.505, 20.812], [3.407, 2.113, 23.893], [5.163, 8.776, 24.366], [7.352, 5.491, 21.11], [3.412, 0.86, 25.476], [3.415, 9.892, 24.082], [5.196, 8.709, 22.199], [5.562, 10.02, 20.02], [-0.09, 4.639, 24.083], [8.701, 0.922, 20.337], [1.352, 4.533, 12.681], [4.305, 11.077, 15.022], [7.2, 4.619, 16.078], [1.012, 4.222, 15.471], [1.669, 5.247, 14.337], [4.727, 4.012, 16.587], [5.048, 1.416, 19.056], [2.166, 3.481, 18.095], [6.943, 2.094, 17.421], [3.272, 3.142, 11.706], [7.267, 0.669, 19.916], [2.248, 8.915, 17.664], [8.028, 3.159, 16.588], [7.845, 8.415, 16.142], [6.571, 1.885, 19.141], [9.212, 3.582, 17.739], [4.54, 0.708, 21.63], [4.081, 6.964, 17.04], [9.383, 2.27, 20.002], [8.757, 2.413, 15.281], [3.325, 1.876, 21.881], [8.632, 5.855, 18.784], [7.427, 9.927, 16.722], [3.633, 8.2, 18.241], [-0.285, 9.039, 19.539], [1.114, 6.261, 18.231], [5.832, 1.235, 14.727], [3.631, 1.301, 16.516], [6.64, 7.231, 16.616], [6.692, 8.399, 20.017]]}, "run_times": ["melt and quench of 2 cells with the learned potential PET-MAD, 64 runs (175 atoms): 2,237 to 7,540 s each on 4 vCPUs (AMD EPYC, Intel Xeon).", "r²SCAN relaxation, 126 runs (175 atoms): 213 to 1,659 s each on 16 vCPUs (AMD EPYC, Intel Xeon).", "HSE06 single point, 3 runs (175 atoms): 982 to 1,616 s each on 16 vCPUs (AMD EPYC, Intel Xeon)."]}